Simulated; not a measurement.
{"formula": "MoSe2", "space_group": "P6_3/mmc", "property": "a dopant's or impurity's charge states, levels and formation energy", "of": {"defect": "B on Se's site"}, "series": ["Guests on Se's site in MoSe2 (P6_3/mmc)", "B on Se's site in different crystals"], "results": {"r²SCAN+rVV10": {"method": {"name": "r²SCAN+rVV10 supercell at one k-point, searched from several starting structures in PBEsol, corrected for its size, and set against HSE06's band edges, with the energies of the states that are stable or nearly so from a larger supercell of 114 atoms at four k-points", "program": "VASP 6.6.1 for the supercells and the alignment of the band edges, and our DFT code for the host's permittivities, gap in HSE06 and competing phases, with our own scripts for the search, the relaxations and the size correction", "known_error": "As it's run here, against 16 measured levels of s and p elements on a site (12 in Si or Ge), this method was 0.09 eV off on average, or 7% of the gap (34% at worst), where guessing mid-gap is 31% off. That passed our mark. It gave no value for 2 more. The tests of the method as it's run here weren't blind: the calculation, and our rules for which values count, were refined after results on those cases had been seen, though nothing was fitted to them. Formation energies were checked only for 8 interstitial 3d metals in Si, and were 0.43 eV (16%) from measured ones on average, and mostly too low.", "formation_energies": "They are VASP's, all raised by 0.03 eV, which is our DFT code's difference from it on single points at a charge of −1, each with its own elements. That is because VASP's PAW files here are lighter."}, "values": {"host_band_gap_in_HSE06_eV": 1.39, "stable_charges": [0, -1], "transition_levels": [{"charges": "0/-1", "above_valence_band_eV": 0.26, "below_conduction_band_eV": 1.14}], "formation_energy_with_fermi_level_at_valence_band_top_eV": {"0": 3.08, "-1": 3.34}, "formation_energy_with_fermi_level_in_mid_gap_eV": 2.64, "growth_for_these_energies": {"favours_the_defect": "most", "chemical_potentials_from_elements_at_0_K_eV": {"B": -0.07, "Se": -0.51}, "in_equilibrium_with": ["solid MoB₂ from the Materials Project"]}, "unpaired_electrons": {"0": 1, "-1": 0}, "capture_of_a_carrier": {"check_of_the_relaxation_energy": {"method": "r²SCAN+rVV10 in VASP, on its own structures, corrected for each cell's size", "in_the_first_supercell_at_one_k_point_eV": 0.09, "in_114_atoms_with_four_k_points_eV": 0.1}, "charge_before": 0, "captures": "electron", "zero_phonon_line_eV": 1.14, "relaxation_energy_eV": 0.09, "mean_phonon_energy_meV": 49, "huang_rhys_factor": 1.9, "classical_barrier_to_nonradiative_capture_eV": 2.86, "emission_peak_if_radiative_eV": 1.04, "emission_width_at_300_K_eV": 0.19}}, "bader_charges": {"method": "Bader's partition of r²SCAN+rVV10's density in our DFT code, on VASP's structures and spins, in units of e. They are usually much smaller than formal charges.", "by_the_cell's_charge": {"0": {"guest": -0.38, "atom_that_it_replaces": -0.53, "nearest_neighbours": [{"element": "Mo", "count": 3, "mean_charge": 1.02, "in_the_perfect_crystal": 1.07}, {"element": "Se", "count": 1, "mean_charge": -0.45, "in_the_perfect_crystal": -0.53}]}, "−1": {"guest": -0.4, "atom_that_it_replaces": -0.53, "nearest_neighbours": [{"element": "Mo", "count": 3, "mean_charge": 0.99, "in_the_perfect_crystal": 1.07}, {"element": "Se", "count": 1, "mean_charge": -0.5, "in_the_perfect_crystal": -0.53}]}}}, "second_code": {"method": "Our DFT code repeated the stable states in r²SCAN+rVV10 as single points on VASP's structures and spins, with its own PAW files and its own energies of the elements. It then searched each for a lower electronic state, with the spin free and the atoms held. The structures, the band edges, any change in a larger supercell and any hydrogen-like estimate are taken from the first calculation, so those aren't checked.", "levels_above_valence_band": {"(0/−1)": {"VASP_eV": 0.26, "dft_eV": 0.26, "difference_as_percent_of_the_gap": 0.6}}, "formation_energy_from_the_elements_in_mid_gap": {"VASP_eV": 3.06, "dft_eV": 3.09, "difference_as_percent": 0.8}, "search_by_charge": {"0": "It found no state more than 0.05 eV lower.", "−1": "It found no state more than 0.05 eV lower."}}, "g0w0": {"method": "Our DFT code ran G₀W₀ from r²SCAN, without spin–orbit coupling, on the host's own cell, with a k-mesh of 5×5×2, and on the defect's closed shells, with the supercell's 54 sites and one k-point. A closed shell's quasiparticle gives the level with the atoms held, and our own code corrects that for the cell's size, taking its charge as a point. It also adds the change that treating the layers as dielectric slabs makes to r²SCAN+rVV10's level in that cell. VASP's energy of the relaxation that follows is added where an electron leaves, and subtracted where one arrives. A level that takes several electrons at once is the mean of its steps. These levels weren't converged in the cell's size or checked against measurements, and a d or f level can depend strongly on the functional from which G₀W₀ starts.", "host's_gap_eV": 1.3, "levels": {"(0/−1)": {"r²SCAN+rVV10's_level_as_percent_of_HSE06's_gap": 18, "G₀W₀'s_level_above_its_valence_band_eV": 0.2, "as_percent_of_its_gap": 15, "steps": [{"from_charge": -1, "to_charge": 0, "G₀W₀'s_level_with_the_atoms_held_eV": 0.16, "r²SCAN+rVV10's_relaxation_energy_eV": 0.08, "change_in_a_larger_supercell_eV": -0.03}]}}}}, "HSE06": {"method": {"name": "HSE06 supercell at one k-point, with the atoms relaxed from where r²SCAN+rVV10 left them after a search in PBEsol, and corrected for its size, with r²SCAN+rVV10's changes of energy in a larger supercell of 114 atoms at four k-points", "program": "Our DFT code, after the semilocal runs in VASP 6.6.1, with our own scripts for the search, the relaxations and the size correction", "known_error": "As it's run here, against 18 measured levels of s and p elements on a site (13 in Si or Ge), this method was 0.08 eV off on average, or 9% of the gap (36% at worst), and mostly too high, where guessing mid-gap is 32% off. That passed our mark. The tests of the method as it's run here weren't blind: the calculation, and our rules for which values count, were refined after results on those cases had been seen, though nothing was fitted to them."}, "values": {"host_band_gap_eV": 1.41, "stable_charges": [0, -1], "transition_levels": [{"charges": "0/-1", "above_valence_band_eV": 0.16, "below_conduction_band_eV": 1.26}]}}, "DD-RSH-CAM": {"method": {"name": "DD-RSH-CAM supercell at one k-point, with the atoms relaxed from where r²SCAN+rVV10 left them after a search in PBEsol, and corrected for its size, with r²SCAN+rVV10's changes of energy in a larger supercell of 114 atoms at four k-points", "program": "Our DFT code, after the semilocal runs in VASP 6.6.1, with our own scripts for the search, the relaxations and the size correction", "known_error": "As it's run here, against 16 measured levels of s and p elements on a site (13 in Si or Ge), this method was 0.10 eV off on average, or 10% of the gap (42% at worst), and mostly too high, where guessing mid-gap is 31% off. That passed our mark. It gave no value for 2 more. The tests of the method as it's run here weren't blind: the calculation, and our rules for which values count, were refined after results on those cases had been seen, though nothing was fitted to them."}, "values": {"host_band_gap_eV": 1.38, "stable_charges": [0, -1], "transition_levels": [{"charges": "0/-1", "above_valence_band_eV": 0.19, "below_conduction_band_eV": 1.2}]}}}, "formation_energy_from_the_elements_in_mid_gap": {"about": "The guest comes from its element at 0 K, and any atom that it replaces returns to its own, so no compound limits their chemical potentials. The Fermi level is in the middle of HSE06's gap, and each method has its own lowest charge there. The elements have r²SCAN's structures and magnetic orders in each method, but for weak moments and moves worth under 0.05 eV, and any change that r²SCAN found in a larger supercell is added in each. Unless it's noted otherwise, the r²SCAN and rev-vdW-DF2 values are VASP's, shifted by our DFT code's difference from it on single points in r²SCAN. The HSE06 value comes from the same code and supercells as its levels, with no dispersion forces. The rev-vdW-DF2 value comes from single points in VASP on r²SCAN's structures and spins, at each charge within 0.5 eV of the lowest in r²SCAN. HSE06's and rev-vdW-DF2's formation energies haven't been checked against measurements.", "r²SCAN+rVV10": {"program": "VASP, shifted towards our DFT code", "charge": -1, "energy_eV": 3.09}, "HSE06": {"program": "our DFT code", "charge": -1, "energy_eV": 2.88, "by_charge_with_fermi_level_at_valence_band_top_eV": {"0": 3.44, "−1": 3.59}}, "rev-vdW-DF2": {"program": "VASP, shifted towards our DFT code", "charge": -1, "energy_eV": 3.03}, "agreement": {"on_the_sign": "they agree", "spread_eV": 0.21, "spread_as_percent_of_the_mean_size": 7}}, "explaining_quantities": {"about": "These are for the first supercell, and the charges that came out stable, except those whose energy is only an estimate. Each functional relaxes from the last one's structure, and stops once it's predicted to gain under 8 meV more (16 in r²SCAN, after its first step), so distances may be a few hundredths of an Å off its own minimum, or still the last one's. One k-point can split bonds that should be equal, by as much as 6% for a soft centre in a narrow gap, and so a splitting of that size doesn't show a real distortion. A guest's move off its site may be false too. Orbitals are Kohn–Sham ones at the supercell's one k-point, which misses the band edges, and count from that functional's own valence-band top with no correction for the cell's charge, so they aren't transition levels. The nearest atoms needn't all be bonded.", "host_band_edges_on_r²SCAN+rVV10's_structure_with_the_mean_potentials_aligned": {"r²SCAN+rVV10": {"valence_band_top_eV": 0.0, "conduction_band_bottom_eV": 0.98}, "HSE06": {"valence_band_top_eV": -0.24, "conduction_band_bottom_eV": 1.15}}, "host_static_permittivity_in_r²SCAN_principal_values": [6.8, 16.4, 16.4], "r²SCAN+rVV10": {"moments_and_shares": "within VASP's atomic spheres", "nearest_atoms_of_the_replaced_atom_Å": {"Mo": [2.52, 2.53, 2.53]}, "by_charge": {"0": {"no_atom_moved_in_this_functional": true, "nearest_atoms_Å": {"Mo": [2.07, 2.15, 2.17], "Se": [2.42]}, "guest_off_its_site_Å": 0.85, "largest_move_of_a_host_atom_Å": 0.07, "the_cell's_moment_μB": 1, "moment_on_the_guest_μB": 0.04, "highest_filled_orbital": {"eV": -0.21, "percent_on_the_guest": 2}, "lowest_empty_orbital": {"eV": 0.09, "percent_on_the_guest": 5}}, "-1": {"no_atom_moved_in_this_functional": true, "nearest_atoms_Å": {"Mo": [2.12, 2.14, 2.14], "Se": [2.53]}, "guest_off_its_site_Å": 0.78, "largest_move_of_a_host_atom_Å": 0.05, "the_cell's_moment_μB": 0, "highest_filled_orbital": {"eV": 0.09, "percent_on_the_guest": 5}, "lowest_empty_orbital": {"eV": 1.29, "percent_on_the_guest": 1}}}}, "HSE06": {"moments_and_shares": "Hirshfeld's and Voronoi's, in our DFT code", "nearest_atoms_of_the_replaced_atom_Å": {"Mo": [2.51, 2.51, 2.52]}, "by_charge": {"0": {"no_atom_moved_in_this_functional": true, "nearest_atoms_Å": {"Mo": [2.07, 2.14, 2.16], "Se": [2.38]}, "guest_off_its_site_Å": 0.85, "largest_move_of_a_host_atom_Å": 0.07, "the_cell's_moment_μB": 1, "moment_on_the_guest_μB": 0.05, "highest_filled_orbital": {"eV": -0.26, "percent_on_the_guest": 2}, "lowest_empty_orbital": {"eV": 0.44, "percent_on_the_guest": 9}}, "-1": {"no_atom_moved_in_this_functional": true, "nearest_atoms_Å": {"Mo": [2.11, 2.13, 2.13], "Se": [2.49]}, "guest_off_its_site_Å": 0.78, "largest_move_of_a_host_atom_Å": 0.05, "the_cell's_moment_μB": 0, "highest_filled_orbital": {"eV": 0.05, "percent_on_the_guest": 6}, "lowest_empty_orbital": {"eV": 1.69, "percent_on_the_guest": 0}}}}, "DD-RSH-CAM": {"moments_and_shares": "Hirshfeld's and Voronoi's, in our DFT code", "nearest_atoms_of_the_replaced_atom_Å": {"Mo": [2.51, 2.52, 2.52]}, "by_charge": {"0": {"no_atom_moved_in_this_functional": true, "nearest_atoms_Å": {"Mo": [2.07, 2.14, 2.16], "Se": [2.38]}, "guest_off_its_site_Å": 0.85, "largest_move_of_a_host_atom_Å": 0.07, "the_cell's_moment_μB": 1, "moment_on_the_guest_μB": 0.05, "highest_filled_orbital": {"eV": -0.25, "percent_on_the_guest": 2}, "lowest_empty_orbital": {"eV": 0.46, "percent_on_the_guest": 10}}, "-1": {"no_atom_moved_in_this_functional": true, "nearest_atoms_Å": {"Mo": [2.11, 2.13, 2.13], "Se": [2.49]}, "guest_off_its_site_Å": 0.78, "largest_move_of_a_host_atom_Å": 0.05, "the_cell's_moment_μB": 0, "highest_filled_orbital": {"eV": 0.06, "percent_on_the_guest": 7}, "lowest_empty_orbital": {"eV": 1.68, "percent_on_the_guest": 0}}}}}, "structure": {"host": {"relaxed_in": "r²SCAN+rVV10", "relaxed_by": "our DFT code", "cell": {"a": 3.305, "c": 13.093}, "sites": [["Mo", "2c", "1/3", "2/3", 0.25], ["Se", "4f", "1/3", "2/3", 0.6234]], "starting_structure": "a calculated one from the Materials Project"}, "defect_in_r²SCAN+rVV10": {"supercell_vectors_Å": [[9.916, 0.0, 0.0], [4.958, 8.588, 0.0], [0.0, 0.0, 13.093]], "the_16_nearest_atoms_from_the_guest_by_charge_Å": {"0": [["Mo", -1.66, -0.94, 0.83], ["Mo", 1.78, -0.9, 0.8], ["Mo", 0.09, 2.01, 0.8], ["Se", 0.06, 0.05, 2.42], ["Se", -1.59, -2.78, -0.89], ["Se", -3.22, 0.03, -0.89], ["Se", 1.69, -2.78, -0.89], ["Se", -1.58, 2.87, -0.89], ["Se", 3.33, 0.05, -0.9], ["Se", 1.7, 2.88, -0.9], ["Mo", 0.05, -3.75, 0.76], ["Mo", -3.23, 1.94, 0.77], ["Mo", 3.35, 1.94, 0.78], ["Se", -1.61, -2.86, 2.46], ["Se", -3.29, 0.05, 2.46], ["Se", 1.72, -2.83, 2.44]], "-1": [["Mo", -1.67, -0.96, 0.89], ["Mo", 1.69, -0.97, 0.89], ["Mo", 0.0, 1.94, 0.89], ["Se", 0.0, 0.0, 2.53], ["Se", -1.63, -2.83, -0.81], ["Se", 1.63, 2.83, -0.8], ["Se", -1.64, 2.83, -0.81], ["Se", 1.63, -2.83, -0.81], ["Se", 3.27, 0.0, -0.81], ["Se", -3.27, 0.0, -0.81], ["Mo", 0.01, -3.81, 0.85], ["Mo", -3.3, 1.91, 0.85], ["Mo", 3.31, 1.91, 0.85], ["Se", -1.65, -2.89, 2.52], ["Se", -3.33, 0.01, 2.52], ["Se", 1.68, 2.88, 2.52]]}}}, "notes": {"on all the methods": ["Charges from +1 to −3 were calculated, in a supercell of 54 atoms whose images lie 9.9 Å apart. There, at one mean-value k-point, away from Γ, VASP relaxed 29 defect structures with PBEsol, and then, with r²SCAN+rVV10, the best at each charge that the defect held. A relaxation stops, often at its first step in the second functional, once it is predicted to gain under 4 meV more in the first or 8 meV in the second (16 after its first step), and that gain is counted. One that runs out of steps may have up to 50 meV left. The size correction (after Kumagai and Oba) uses a static permittivity of 6.8 to 16.4 by axis. That correction takes the crystal as uniform, and served for the search's comparisons of sites, structures and spins in PBEsol and r²SCAN+rVV10, and for relaxation energies. For the formation energies and levels it was then replaced, in each functional and supercell, by a like correction for a Gaussian charge in a stack of dielectric slabs, one for each layer, with 0.6 Å of vacuum between them and the same overall permittivities. That includes a dipole across the nearest gap between layers, whose size was matched to the far atoms' potentials. None of the tests against measurements used the slabs. Of the structures in PBEsol, 12 began from random distortions, at charges of +1, 0 and −1. Where PBEsol left other forms near the best there, the lowest few were relaxed in r²SCAN+rVV10 too. That stage found no clearly lower state that is counted.", "Each layer's mean position in its plane was held, since in a supercell one defect can make whole layers slide, as it couldn't in a large crystal.", "Only the nearest neighbours are listed, so longer bonds may be left out.", "Every value leaves out spin–orbit coupling, which in r²SCAN+rVV10 hardly changes the host's gap.", "The host was relaxed with its symmetry kept. On a coarser k-mesh that both codes took, VASP's gap with the supercell's PAW files differs from our DFT code's in HSE06 by −0.001 eV (−0.1%), and in DD-RSH-CAM by +0.014 eV (+1.0%).", "DD-RSH-CAM's share of exact exchange comes from the electronic permittivity in r²SCAN, and wasn't made self-consistent. Fitted to the screening in the random-phase approximation on r²SCAN's bands, its inverse range is 1.35 Å⁻¹.", "The search can still miss a lower structure. In 91 settled defects of a random sample, twelve further random starting structures at each charge that they held lowered the least energy at some Fermi level by over 0.1 eV in 11, in r²SCAN's first supercell. The median of those falls was 0.4 eV (17% of the gap), and the largest 1.9 eV. Counting unstable charges too, 27 of 424 states fell by over 0.1 eV. This record's values include no such further random structures.", "To scale any error here, 0.1 eV is 7.2% of this crystal's gap in HSE06. The tests and other runs of ours that the methods' notes cite mostly used earlier builds of the programs."], "on r²SCAN+rVV10": ["Aligned by the mean electrostatic potential, HSE06's valence-band top lies 0.24 eV below r²SCAN+rVV10's, and its conduction-band bottom 0.18 eV above r²SCAN+rVV10's, whose gap is 0.98 eV with the supercell's settings. Unless it is said below, a deep level stays put while those edges move, so its depth changes by that edge's shift.", "With r²SCAN+rVV10, VASP also relaxed the states that are stable or nearly so in a larger supercell, of 114 atoms whose images lie 14.4 Å apart, and corrected them likewise. That changed their energies by +0.01 eV at 0, −0.02 eV at 0 with the hole trapped and −0.02 eV at −1. In that cell they and the perfect crystal were last relaxed with four k-points in place of one, which by itself changed their energies by up to 0.01 eV, except that a state with a trapped or a widely spread carrier kept one, and takes that change from a state without it. The results include those changes, while the structures and the relaxation that follows a capture are the first cell's. Any other charge takes the change of the nearest one that was repeated without a trapped carrier. Counting from the valence-band top, the first cell alone gave (0/−1) at 0.29 eV.", "At a charge of −1, it has 3 Mo at 2.13 Å and 1 Se at 2.53 Å, where Se had 3 Mo at 2.53 Å, and lies 0.8 Å off the site. At a charge of 0, with one unpaired electron and 58% of the atoms' spin on two Mo, it has 3 Mo at 2.07 to 2.17 Å and 1 Se at 2.42 Å, where Se had 3 Mo at 2.53 Å, and lies 0.9 Å off the site.", "At a charge of 0 the defect can capture an electron from the conduction-band bottom, which frees 1.14 eV. The atoms then move, by 1.2 amu^½ Å in mass-weighted distance, and give 0.09 eV to phonons, so the emission peaks at 1.04 eV. By the forces that set off that motion, the phonons' mean energy is 49 meV, and so the Huang–Rhys factor is 1.9. That makes the band 0.16 eV wide at half its height in the cold, and 0.19 eV at 300 K. The two states' parabolas cross 2.9 eV up, which is the classical barrier to capture without light. Any error in HSE06's gap passes into these energies. Stiff modes rule the phonons' mean energy, so the Huang–Rhys factor is a lower bound. In our tests of an earlier version of this method in GaN, emission peaks were 0.15 to 0.9 eV too low, or 4 to 26% of its gap.", "These numbers aren't settled, and are only for information. With the Fermi level at the valence-band top, the formation energy came out at 3.60 eV at a charge of +1.", "The chemical potentials rest on energies at 0 K in r²SCAN+rVV10, by our DFT code, of the elements, the host and any competing phases, each relaxed within its symmetry and searched for lower magnetic states in small cells. Those phases were picked from lists of known and predicted crystals by earlier calculations and learned potentials' estimates, so one may have been missed. Unmeasured cells that seem to be only the host with a little of the guest weren't counted.", "The formation energy depends only on the difference between the two chemical potentials, and other pairs may give the same."], "on HSE06": ["Our DFT code then relaxed the perfect cell and four of the defect's structures in HSE06, on the same lattice but without dispersion forces. The perfect cell's atoms moved by up to 0.02 Å, which gained 0.16 eV, and the defect's structures were given the same moves beforehand. The valence-band top and the gap of 1.41 eV are HSE06's by our DFT code for the crystal's own cell, whose atoms were relaxed likewise, but on a k-mesh and with its symmetry kept. That widened the gap by 0.02 eV.", "At each structure's end our DFT code searched for a lower electronic state, with the net spin free. The atoms were held in that search, so it can miss a state that is lower only once they have moved. For the states that count it found none more than 0.03 eV lower.", "With r²SCAN+rVV10, VASP also relaxed the states that are stable or nearly so in a larger supercell, of 114 atoms whose images lie 14.4 Å apart, and corrected them likewise. That changed their energies by +0.01 eV at 0 and −0.02 eV at −1. In that cell they and the perfect crystal were last relaxed with four k-points in place of one, which by itself changed their energies by up to 0.01 eV, except that a state with a trapped or a widely spread carrier kept one, and takes that change from a state without it. HSE06 wasn't run in that cell, and its energies at those charges are given the same changes. Any other charge takes the change of the nearest one that was repeated without a trapped carrier. Where its own hole is spread and not trapped, that state takes the change of the one without it.", "No positive state was found to be stable in the gap (though the crossing (+1/0) lies only 0.20 eV inside the valence band).", "Counting from the valence-band top, the study from r²SCAN+rVV10's energies, in HSE06's gap of 1.39 eV on r²SCAN's structure, has (0/−1) at 0.26 eV.", "At a charge of −1, it has 3 Mo at 2.12 Å and 1 Se at 2.49 Å, where Se had 3 Mo at 2.51 Å, and lies 0.8 Å off the site. At a charge of 0, with one unpaired electron and 55% of the atoms' spin on two Mo, it has 3 Mo at 2.07 to 2.16 Å and 1 Se at 2.38 Å, where Se had 3 Mo at 2.51 Å, and lies 0.9 Å off the site.", "The defect's own relaxation in HSE06 gained 0.00 eV at +1, 0.00 eV at 0 and 0.00 eV at −1.", "By the forces that set off that motion, the phonons' mean energy is 53 meV, and so the Huang–Rhys factor is 1.6. That makes the band 0.16 eV wide at half its height in the cold, and 0.18 eV at 300 K. The two states' parabolas cross 4.1 eV up, which is the classical barrier to capture without light. Any error in HSE06's gap passes into these energies. Stiff modes rule the phonons' mean energy, so the Huang–Rhys factor is a lower bound. This hybrid's light, as it's calculated here, wasn't checked against measurement."], "on DD-RSH-CAM": ["Our DFT code then relaxed the perfect cell and four of the defect's structures in DD-RSH-CAM, on the same lattice but without dispersion forces. The perfect cell's atoms moved by up to 0.02 Å, which gained 0.15 eV, and the defect's structures were given the same moves beforehand. The valence-band top and the gap of 1.38 eV are DD-RSH-CAM's by our DFT code for the crystal's own cell, whose atoms were relaxed likewise, but on a k-mesh and with its symmetry kept. That widened the gap by 0.02 eV. DD-RSH-CAM's share of exact exchange falls from 100% at short range to 8% at long range, which is the inverse of the crystal's electronic permittivity, and is half way between at 0.4 Å. Where a band edge is made of d levels whose shell isn't full, DD-RSH-CAM's gap can be far too wide: by 1 to 3 eV in the monoxides from MnO to NiO (Liu et al., 2020, J. Phys.: Condens. Matter 32, 015502). In our tests it is 0.7 eV too wide in TiO₂, whose shell is empty, and in LiCoO₂, whose cobalt has no moment, it is 6.5 eV where HSE06 gives 4.2.", "At each structure's end our DFT code searched for a lower electronic state, with the net spin free. The atoms were held in that search, so it can miss a state that is lower only once they have moved. For the states that count it found none more than 0.03 eV lower.", "With r²SCAN+rVV10, VASP also relaxed the states that are stable or nearly so in a larger supercell, of 114 atoms whose images lie 14.4 Å apart, and corrected them likewise. That changed their energies by +0.01 eV at 0 and −0.02 eV at −1. In that cell they and the perfect crystal were last relaxed with four k-points in place of one, which by itself changed their energies by up to 0.01 eV, except that a state with a trapped or a widely spread carrier kept one, and takes that change from a state without it. DD-RSH-CAM wasn't run in that cell, and its energies at those charges are given the same changes. Any other charge takes the change of the nearest one that was repeated without a trapped carrier. Where its own hole is spread and not trapped, that state takes the change of the one without it.", "As the Fermi level rises through the gap, the defect's charge goes from 0 to −1. (0/−1) lies 0.19 eV above the valence-band top and 1.20 eV below the conduction-band bottom. No positive state was found to be stable in the gap (though the crossing (+1/0) lies only 0.16 eV inside the valence band).", "Counting from the valence-band top, the study from r²SCAN+rVV10's energies, in HSE06's gap of 1.4 eV, has (0/−1) at 0.26 eV. That puts (0/−1) 1.14 eV below HSE06's conduction-band bottom.", "At a charge of −1, it has 3 Mo at 2.12 Å and 1 Se at 2.49 Å, where Se had 3 Mo at 2.51 Å, and lies 0.8 Å off the site. At a charge of 0, with one unpaired electron and 54% of the atoms' spin on two Mo, it has 3 Mo at 2.07 to 2.16 Å and 1 Se at 2.38 Å, where Se had 3 Mo at 2.51 Å, and lies 0.9 Å off the site.", "The defect's own relaxation in DD-RSH-CAM gained 0.00 eV at +1, 0.00 eV at 0 and 0.00 eV at −1.", "At a charge of 0 the defect can capture an electron from the conduction-band bottom, which frees 1.20 eV. By the forces that set off that motion, the phonons' mean energy is 53 meV, and so the Huang–Rhys factor is 1.6. That makes the band 0.16 eV wide at half its height in the cold, and 0.18 eV at 300 K. The two states' parabolas cross 3.7 eV up, which is the classical barrier to capture without light. Any error in DD-RSH-CAM's gap passes into these energies. Stiff modes rule the phonons' mean energy, so the Huang–Rhys factor is a lower bound. This hybrid's light, as it's calculated here, wasn't checked against measurement."]}, "run_times": ["HSE06 single point, with a search for lower states, in our DFT code, 2 runs (54 atoms): 378 to 384 s each on 8 vCPUs (AMD EPYC, Intel Xeon).", "HSE06 relaxation, with a search for lower states, in our DFT code, 5 runs (54 atoms): 433 to 1,259 s each on 8 vCPUs (AMD EPYC, Intel Xeon).", "HSE06 band edges of the host in our DFT code (6 atoms): 7 s on 16 vCPUs (AMD EPYC).", "HSE06 relaxation of the host's own cell in our DFT code (6 atoms): 10 s on 8 vCPUs (AMD EPYC).", "HSE06 band edges of the host in our DFT code (6 atoms): 25 s on 8 vCPUs (Intel Xeon).", "DD-RSH-CAM single point, with a search for lower states, in our DFT code, 2 runs (54 atoms): 112 to 970 s each on 8 vCPUs (AMD EPYC, Intel Xeon).", "DD-RSH-CAM relaxation, with a search for lower states, in our DFT code, 5 runs (54 atoms): 347 to 1,691 s each on 8 vCPUs (AMD EPYC, Intel Xeon).", "DD-RSH-CAM band edges of the host in our DFT code (6 atoms): 7 s on 16 vCPUs (AMD EPYC).", "DD-RSH-CAM relaxation of the host's own cell in our DFT code (6 atoms): 13 s on 8 vCPUs (AMD EPYC).", "DD-RSH-CAM band edges of the host in our DFT code (6 atoms): 30 s on 8 vCPUs (Intel Xeon).", "HSE06 single point of a reference in our DFT code, 2 runs (3 to 12 atoms): 17 to 18 s each on 8 vCPUs (AMD EPYC).", "r²SCAN+rVV10 single point, with a search for lower states, in our DFT code, 3 runs (54 atoms): 115 to 157 s each on 8 vCPUs (Intel Xeon).", "r²SCAN+rVV10 single point of a reference in our DFT code, 2 runs (3 to 12 atoms): 3 s each on 8 vCPUs (AMD EPYC).", "G₀W₀ of the host in our DFT code (6 atoms): 16 s on 16 vCPUs (AMD EPYC).", "G₀W₀ of a doped supercell in our DFT code (54 atoms): 80 s on 16 vCPUs (AMD EPYC)."]}